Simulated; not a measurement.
{"formula": "LuTaO4", "space_group": "P2/c", "property": "point defect", "of": {"defect": "interstitial H"}, "method": {"name": "r²SCAN supercell at one k-point, searched from several starting structures in PBEsol, corrected for its size, and set against HSE06's band edges", "program": "VASP 6.6.1, with our DFT code for the band edges and the permittivity, and pydefect 0.10.1 for the correction", "known_error": "Hydrogen's levels were 0.07 eV from measured ones on average in eight semiconductors, though in wide gaps it came out deep where a shallow state is also seen; formation energies were 0.5 eV off for Schottky and Frenkel pairs, nearly all in halides, and a like calculation of neutral oxygen vacancies was 0.8 eV off."}, "notes": ["Charges from +1 to −1 were calculated, in a supercell of 96 atoms whose images lie 10.9 Å apart. There, at one mean-value k-point, away from Γ, VASP relaxed twelve defect structures with PBEsol, and then, with r²SCAN, the best at each charge that the defect held. A relaxation stops, often at its first step in the second functional, once it is predicted to gain under 4 meV more in the first or 8 meV in the second, and that gain is counted. One that runs out of steps may have up to 50 meV left. The size correction (after Kumagai and Oba) uses a static permittivity of 14 to 26 by axis.", "Only its likeliest places were calculated, so a lower one may have been missed. Only the nearest neighbours are listed, so longer bonds may be left out. In such a compound of Ta, HSE06's gap may be too wide as well as too narrow, and the levels' depths err with it. The edges' error also passes into the formation energies of charged states, and of those with a shallow or localised carrier.", "The remaining notes are on the crystal's structure and ground state.", "In a wide-gap oxide of Ti, V, Nb, Ta, Mo or W, the gap in r²SCAN is typically 0 to 15% below the measured edge of absorption, by our tests.", "With spin–orbit coupling a gap in r²SCAN is usually too narrow, so it needn't be nearer the real one than the gap without."], "caution": "Some of these results are doubtful; see the notes after them.", "structure": {"cell": {"a": 5.054, "b": 5.426, "c": 5.232, "beta": 96.04}, "sites": [["Lu", "2e", 0, 0.231, 0.25], ["Ta", "2f", 0.5, 0.6968, 0.25], ["O", "4g", 0.2476, 0.0832, 0.595], ["O", "4g", 0.2669, 0.4328, -0.001]], "relaxed_in": "r²SCAN", "starting_structure": "a calculated one from the Materials Project"}, "values": {"host_band_gap_eV": 5.75, "stable_charges": [1, -1], "transition_levels": [{"charges": "+1/-1", "above_valence_band_eV": 4.08, "below_conduction_band_eV": 1.67}], "formation_energy_with_fermi_level_at_valence_band_top_eV": {"+1": -1.95, "-1": 6.22}, "formation_energy_with_fermi_level_in_mid_gap_eV": 0.92, "growth_for_these_energies": {"favours_the_defect": "most", "chemical_potentials_from_elements_at_0_K_eV": {"H": -0.71}, "in_equilibrium_with": ["H₂ gas at 1000 K and 1 bar"]}}, "ground_state": {"method": "r²SCAN", "program": "our DFT code", "energy_above_hull_meV_per_atom": 0, "magnetic_order": "none"}, "notes_on_the_results": {"notes": ["Aligned by the mean electrostatic potential, HSE06's valence-band top lies 0.74 eV below r²SCAN's, and its conduction-band bottom 0.40 eV above r²SCAN's, whose gap is 4.61 eV with the supercell's settings. These values leave out spin–orbit coupling, which narrows the ground state's gap by 0.10 eV. Unless it is said below, a deep level stays put while those edges move, so its depth changes by that edge's shift.", "The level (+1/−1) takes more than one electron at once (negative U), and there the charge 0 lies 0.61 eV higher with its electron self-trapped (and its self-interaction taken out).", "At a charge of +1, it has 1 O at 0.99 Å. At a charge of −1, it has 2 Ta at 2.02 to 2.15 Å, 4 O at 2.11 to 2.28 Å and 1 Lu at 2.25 Å.", "These further numbers aren't settled. The distortion that traps the electron costs 0.89 eV, so that its light would peak at 3.81 eV.", "With the Fermi level at the valence-band top, the formation energy is 2.74 eV at a charge of 0. By these runs that charge is never stable.", "H₂ is taken as no richer than at 1000 K and 1 bar, and all else is at 0 K. Steam and hydrogen's other gaseous compounds are counted only as solids at 0 K, so in a crystal that hydrogen reduces easily the true formation energy is higher. With the Fermi level less than 1.95 eV above the valence-band top its energy is below zero, so it would form until it had pushed the Fermi level back."]}, "run_times": {"this_property": ["Our DFT code, r²SCAN single point (12 atoms, 72 k-points): 11 s on 4 vCPUs (Intel Xeon).", "Our DFT code, HSE06 single point with band energies (12 atoms, 40 k-points, bands at 5 k-points): 46 s on 16 vCPUs (AMD EPYC).", "Our DFT code, r²SCAN single point with band energies (12 atoms, 126 k-points, bands at 4 k-points): 14 s on 4 vCPUs (Intel Xeon Platinum 8259CL).", "Our DFT code, r²SCAN DFPT Γ-point phonons, permittivity and Born charges with their ground state (12 atoms, 72 k-points, further k-points of its own for the field's response): 4 s on one H100 GPU.", "pydefect, finite-size charge corrections, 16 runs: 2 to 4 s each on 4 vCPUs, summing to 46 s.", "Its runs, timed or not, include those on the perfect crystal, and any on an element, but not those behind its hull of competing phases."]}}